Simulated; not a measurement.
{"formula": "Cu2HgSnTe2S2", "space_group": "C2", "property": "plasma frequency and Fermi velocity", "method": {"name": "r²SCAN+rVV10", "program": "The DFT code and BoltzTraP2 26.3.1", "known_error": "In our tests on 28 metals, its plasma frequencies missed the measured ones by 13% in the median and were mostly too high, most of all in the magnets Fe and FeSn, at 1.7 and 2.6 times the measured."}, "notes": ["The remaining notes are on the crystal's structure and ground state.", "r²SCAN+rVV10 puts Cu's and Ag's filled d levels too high, so such a compound's gap is typically 0.6 to 1.1 eV too narrow, and can close."], "caution": "Some of these results are doubtful; see the notes after them.", "values": {"plasma_frequency_eV": null, "rms_fermi_velocity_1e5_m_per_s": null, "resistivity_times_mean_free_path_1e-16_ohm_m2": null}, "structure": {"cell": {"a": 12.928, "b": 5.87, "c": 5.886, "beta": 116}, "sites": [["Cu", "4c", 0.2498, 0, 0.3033], ["Hg", "2a", 0, 0.4863, 0], ["Sn", "2b", 0, 0.0386, 0.5], ["Te", "4c", 0.1473, 0.763, 0.8891], ["S", "4c", 0.1383, 0.251, 0.3928]], "relaxed_in": "r²SCAN+rVV10", "starting_structure": "a calculated one from the Open Quantum Materials Database"}, "ground_state": {"method": "r²SCAN+rVV10", "program": "dft", "energy_above_hull_meV_per_atom": 53, "magnetic_order": "none"}, "notes_on_the_results": {"notes": ["BoltzTraP2 interpolated the bands from 768 irreducible k-points. The sums over the Fermi surface are at 300 K, without spin–orbit coupling. The plasma frequency is Drude's, unscreened. All electrons are taken to have one mean free path λ, which isn't calculated. Correlations that make electrons heavier are left out. The figures below failed a check, so they are only a guide, and aren't given as values.", "The plasma frequency is 0.16 eV in all directions. The root-mean-square velocity is 3.52 × 10⁵ m/s. On their own k-mesh, these sums have 0.002 states per eV and atom at the Fermi level.", "The resistivity times λ is 7400 × 10⁻¹⁶ Ω m² at 23° from the normal to the ab plane, 8500 along b and 9700 at 4° from [10−1], with a harmonic mean of 8400. A product of over 999 isn't given as a value, since it is only rough, and the k-mesh's noise can make it far too low.", "With under 0.02 states per eV and atom at the Fermi level the sums are unsure, since the k-meshes may miss or misjudge such small pockets of carriers. The valence and conduction bands overlap by next to nothing, if at all, so the number of carriers depends strongly on the temperature.", "A plasma frequency under 0.2 eV may be mostly the k-mesh's noise."]}, "run_times": {"this_property": ["r²SCAN+rVV10 single point with band energies, 5 runs (8 atoms, 245 k-points): from 16 s (bands at 102 k-points) to 36 s (bands at 768 k-points) on 16 vCPUs (AMD EPYC), summing to 2.0 min.", "BoltzTraP2, band interpolation and Boltzmann transport, 3 runs (8 atoms, 4 bands): from 2 s (102 irreducible k-points) to 3 s (768 irreducible k-points) on 4 vCPUs (AMD EPYC), summing to 7 s.", "Together these used 33 vCPU-minutes."]}}